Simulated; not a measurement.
{"formula": "MnNi4Pt", "space_group": "F-43m", "property": "Bader charges", "method": {"name": "r²SCAN, with Bader's analysis of the density", "program": "our DFT code", "known_error": "In our tests on over 100 crystals, our DFT code's and VASP's mean charges of an element differed by 0.01 e in the median, and by about 0.3 e at most, in perchlorates, where our DFT code's match a calculation with all the electrons."}, "notes": ["A Bader charge is not an oxidation state: in a salt it's usually smaller, and in an alloy it also counts how the atoms share the space.", "Our own script averages the atoms' charges, and gives any maximum of the density on a bond between two like atoms of a non-metal or metalloid to those atoms.", "Electrons between the atoms, as in an electride, count as an atom's unless the density has a maximum there.", "The values leave out spin–orbit coupling.", "The remaining notes are on the crystal's structure and ground state.", "r²SCAN can give a metal moments that are too large, or that the real one lacks, and can choose the wrong order."], "caution": "The crystal's structure or ground state is in some doubt; see the notes after the results.", "structure": {"cell": {"a": 6.599}, "sites": [["Mn", "4a", 0, 0, 0], ["Ni", "16e", 0.6242, 0.6242, 0.6242], ["Pt", "4c", 0.25, 0.25, 0.25]], "relaxed_in": "r²SCAN", "starting_structure": "a calculated one from the Alexandria database"}, "values": {"mean_charges_e": {"Mn": 0.94, "Ni": -0.05, "Pt": -0.74}, "mean_basin_volumes_Å3": {"Mn": 10.6, "Ni": 10.7, "Pt": 18.4}}, "ground_state": {"method": "r²SCAN", "program": "our DFT code", "energy_above_hull_meV_per_atom": 115, "magnetic_order": "ferromagnetic"}, "notes_on_the_results": {"notes": ["The remaining notes are on the crystal's structure and ground state.", "A non-collinear magnetic order, of which none was calculated, is likely to be lower."]}, "run_times": {"this_property": ["Our DFT code, r²SCAN single point with Bader charges (6 atoms, 11×11×11 k-mesh, spin-polarised): 54 s on 4 vCPUs (Intel Xeon)."]}}